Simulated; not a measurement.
{"formula": "RbNaCeO3", "space_group": "P2_1/m", "property": "effective masses", "method": {"name": "r²SCAN without spin–orbit coupling or phonons, as the bare bands' conductivity masses, averaged over each edge's carriers at 300 K", "program": "The DFT code and BoltzTraP2 26.3.1"}, "notes": ["A carrier's mass is the harmonic mean over directions.", "The distance to the next band is the least at one k-point, among the states within 0.1 eV of the edge.", "A density-of-states mass gives the effective density of states at 300 K, and can lie under the conductivity mass where a band isn't parabolic.", "Values are capped at 50 mₑ. A heavier mass is only rough, and the interpolation's noise can make it far too light.", "Coordinates of k are in the reciprocal axes of the conventional cell.", "The remaining notes are on the crystal's structure and ground state.", "The gap in r²SCAN is typically 20 to 30% too narrow, by our tests."], "caution": "Some of these results are doubtful; see the notes after them.", "values": {"electron_mass_mₑ": 45, "electron_masses_by_direction_mₑ": {"along b": 16, "along a": "over 50", "normal to the ab plane": "over 50"}, "electron_density_of_states_mass_mₑ": 20, "effective_density_of_conduction_states_at_300_K_per_cm3": 2.2e+21, "conduction_bottom_at": "zone-boundary point k = (0.5, 0, 0)", "distance_to_the_next_conduction_band_eV": 0.04, "hole_mass_mₑ": 3.9, "hole_masses_by_direction_mₑ": {"at 23° from the normal to the bc plane": 1.8, "along b": 8.1, "at 9° from [10−1]": 14}, "hole_density_of_states_mass_mₑ": 7.7, "effective_density_of_valence_states_at_300_K_per_cm3": 5.4e+20, "valence_top_at": "near k = (0, 0.13, 0.5)", "distance_to_the_next_valence_band_eV": 0.04}, "structure": {"cell": {"a": 6.825, "b": 3.641, "c": 9.13, "beta": 103.34}, "sites": [["Rb", "2e", 0.1138, 0.25, 0.1762], ["Na", "2e", 0.821, 0.25, 0.4659], ["Ce", "2e", 0.385, 0.25, 0.8268], ["O", "2e", 0.0968, 0.25, 0.674], ["O", "2e", 0.5238, 0.25, 0.2833], ["O", "2e", 0.6811, 0.25, 0.0187]], "relaxed_in": "r²SCAN", "starting_structure": "a calculated one from the Alexandria database"}, "ground_state": {"method": "r²SCAN", "program": "dft", "energy_above_hull_meV_per_atom": 63, "magnetic_order": "none"}, "notes_on_the_results": {"notes": ["Electrons, whose edge lies at the zone-boundary point k = (0.5, 0, 0): 16.0 mₑ along b, 250 along a and 3300 normal to the ab plane, with a harmonic mean of 44.8. Their density-of-states mass, with all bands and valleys, is 19.7 mₑ. At the edge's own wavevector, the next band lies 0.09 eV higher. Among the states within 0.1 eV of the edge, that vertical distance falls to about 0.04 eV.", "The conduction band may be cerium's 4f, which r²SCAN misplaces."], "on_the_method": {"known_error": "We have no test on bands as narrow as its electrons' and holes', whose masses depend strongly on the functional, and whose real carriers often hop as small polarons."}}, "run_times": {"this_property": ["r²SCAN single point with band energies, 5 runs (12 atoms, 48 k-points): from 7 s (bands at 74 k-points) to 17 s (bands at 320 k-points) on 16 vCPUs, summing to 62 s.", "r²SCAN single point with band energies (12 atoms, 48 k-points, bands at 1 k-point): 6 s on 4 vCPUs (Intel Xeon).", "BoltzTraP2, band interpolation and Boltzmann transport (12 atoms, 16 bands, 605 irreducible k-points): 15 s on 4 vCPUs (AMD EPYC).", "Together these used 18 vCPU-minutes."]}}